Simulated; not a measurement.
{"formula": "Zr4AlN2", "space_group": "Cmcm", "property": "orbital make-up of the electronic states", "method": {"name": "r²SCAN, with Löwdin's projections of the states", "program": "our DFT code", "known_error": "In our tests on 61 crystals, our DFT code and VASP agreed within 0.05 eV on a centre and 1 point on a share nine times in ten, but another choice of orbitals often changes a share by 10 to 60% of itself, and typically moves a centre by 0.1 eV, or by 0.3 for an early metal's d and 0.7 for a metal's p."}, "notes": ["Our DFT code projects the states on free atoms' orbitals, made orthogonal by Löwdin's method, and our own script averages over energy, so counts and shares are approximate.", "A shell's centre is the mean energy of the middle 80% of its filled states, over all its element's atoms, and its marks are the means around their 10% and 90% points. Its count includes its share of the bonds, so a formally empty shell has one too.", "What a shell has below the lowest energy that is counted, as in the 2s bands of N, O and F, is left out, so its count can be short.", "Energies are from the Fermi level, and states are counted down to −12 eV. A shell may have gaps between its marks, so its centre is a mean and needn't be a level. Weight in a distant band can pull a mark far out, and the centre too.", "Densities of states are of both spins, and are converged to about 5%, except beside narrow peaks and in dips. Those at the Fermi level are averaged over about 0.1 eV, so beside a steep edge they take in its tail.", "The rest of the states lies in shells that aren't named, such as most elements' outer s, or in no orbital, as between the atoms. Most metals' empty p shells aren't projected on, so their neighbours' counts and shares take in part of that weight."], "values": {"filled_shells": {"Zr 4d": {"electrons_per_atom": 2.8, "centre_eV": -2.58, "lower_mark_eV": -5.6, "upper_mark_eV": -0.6}, "Al 3p": {"electrons_per_atom": 2.4, "centre_eV": -2.29, "lower_mark_eV": -4.5, "upper_mark_eV": -1.2}, "N 2p": {"electrons_per_atom": 4.1, "centre_eV": -4.87, "lower_mark_eV": -6.0, "upper_mark_eV": -3.7}}, "states_at_the_fermi_level_per_eV_per_atom": 0.37, "mean_states_per_eV_per_atom_in_ranges_from_the_fermi_level": {"−1.5 to 0 eV": 0.47, "−0.3 to 0 eV": 0.31, "0 to 0.3 eV": 0.45, "0 to 1.5 eV": 0.5}, "shares_at_the_fermi_level_percent": {"Zr 4d": 84, "Al 3p": 6, "N 2p": 5, "the rest": 5}, "states_at_the_fermi_level_per_eV_per_atom_of_its_element": {"Zr 4d": 0.54, "Al 3p": 0.14, "N 2p": 0.067}}, "structure": {"cell": {"a": 3.366, "b": 11.265, "c": 11.694}, "sites": [["Zr", "4a", 0, 0, 0], ["Zr", "4c", 0, 0.4178, 0.25], ["Zr", "8f", 0, 0.2617, 0.6041], ["Al", "4c", 0, 0.1092, 0.25], ["N", "8f", 0, 0.3671, 0.061]], "relaxed_in": "r²SCAN", "starting_structure": "a calculated one from the Alexandria database"}, "ground_state": {"method": "r²SCAN", "program": "our DFT code", "energy_above_hull_meV_per_atom": 48, "magnetic_order": "none"}, "notes_on_the_results": {"notes": ["Within 1.5 eV of the Fermi level the density of states, per eV and atom and averaged over about 0.1 eV, is highest (0.66) at −0.85 eV. It stays above half of that from −2.88 to −0.43 eV. Within 1.5 eV of the Fermi level it is lowest (0.31) at −0.15 eV."]}, "run_times": {"this_property": ["Our DFT code, r²SCAN single point with density of states (14 atoms, 363 k-points, 2,400-point k-mesh for the density of states): 30 s on 16 vCPUs (AMD EPYC)."]}}